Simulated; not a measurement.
{"formula": "Ba2Y2O5", "space_group": "P4/mmm", "property": "Seebeck coefficient against doping and temperature", "of": {"carriers": "holes"}, "method": {"name": "Boltzmann equation at a constant relaxation time, on r²SCAN's bands with spin–orbit coupling", "program": "The DFT code and BoltzTraP2 26.3.1", "known_error": "In our only tests with gaps over 1 eV in r²SCAN, on three oxides and TiCoSb, whose gaps reach 2.2 eV, it fell short of all 14 measured coefficients, typically by a third. Our checks add no k-points between the lines that a note describes, so a value can occasionally be off by several times what they show, above all where many bands cross near an edge, as in a supercell."}, "notes": ["Each mass is that of one parabolic band with as many holes and the same conductivity or Seebeck coefficient.", "While one sign of carrier conducts, the coefficient depends on how the relaxation time changes with energy, and not on its length. The second set of values has scattering in proportion to the density of states, which in doped crystals missed measurements by more, nearly always falling short, and sometimes had the wrong sign.", "Doping only moves the Fermi level in the static crystal's bands, which is crude at 10²¹ per cm³. Phonon drag and polarons are left out, and whether the crystal can be so doped or so heated isn't calculated.", "The remaining notes are on the crystal's structure and ground state.", "The gap in r²SCAN is typically 20 to 30% too narrow, by our tests."], "caution": "Some of these results are doubtful; see the notes after them.", "structure": {"cell": {"a": 4.388, "c": 8.414}, "sites": [["Ba", "1a", 0, 0, 0], ["Ba", "1b", 0, 0, 0.5], ["Y", "2h", 0.5, 0.5, 0.2504], ["O", "1c", 0.5, 0.5, 0], ["O", "4i", 0, 0.5, 0.2917]], "relaxed_in": "r²SCAN", "starting_structure": "a calculated one from the Open Quantum Materials Database"}, "values": {"net_doping_per_cm3": [1e+18, 1e+19, 1e+20, 1e+21], "seebeck_coefficient_microvolt_per_K": {"300 K": [593, 395, 200, 81], "600 K": [708, 510, 316, 166], "900 K": [790, 592, 396, 219]}, "seebeck_coefficient_with_scattering_by_density_of_states_microvolt_per_K": {"300 K": [571, 373, 175, -19], "600 K": [634, 435, 238, 58], "900 K": [692, 493, 296, 114]}, "seebeck_coefficient_by_axis_microvolt_per_K": {"a": {"300 K": [593, 395, 200, 81], "600 K": [708, 510, 316, 165], "900 K": [790, 592, 396, 219]}, "c": {"300 K": [508, 312, 156, null], "600 K": [845, 649, 466, 303], "900 K": [933, 735, 537, 338]}}, "conductivity_over_relaxation_time_1e18_per_ohm_m_s": {"300 K": [0.018, 0.18, 1.7, 11], "600 K": [0.013, 0.13, 1.3, 11], "900 K": [0.011, 0.11, 1.1, 9.9]}, "conductivity_over_relaxation_time_by_axis_1e18_per_ohm_m_s": {"a": {"300 K": [0.026, 0.26, 2.6, 17], "600 K": [0.02, 0.2, 2.0, 16], "900 K": [0.016, 0.16, 1.6, 15]}, "c": {"300 K": [5.6e-05, 0.00054, 0.0034, null], "600 K": [5.3e-05, 0.00053, 0.0053, 0.071], "900 K": [8.6e-05, 0.00086, 0.0088, 0.1]}}, "fermi_level_below_the_valence_band_top_eV": {"300 K": [-0.12, -0.06, 0.01, 0.12], "600 K": [-0.3, -0.18, -0.06, 0.09], "900 K": [-0.51, -0.34, -0.15, 0.05]}, "conductivity_mass_in_electron_masses": {"300 K": [1.6, 1.6, 1.6, 2.5], "600 K": [2.1, 2.1, 2.2, 2.6], "900 K": [2.6, 2.6, 2.6, 2.8]}, "seebeck_mass_in_electron_masses": {"300 K": [2.2, 2.2, 2.1, 2.8], "600 K": [2.6, 2.6, 2.7, 3.5], "900 K": [3.3, 3.3, 3.4, 3.8]}, "highest_power_factor_over_relaxation_time_1e10_W_per_m_K2_s": {"300 K": 7.3, "600 K": 29, "900 K": 47}, "doping_at_that_power_factor_per_cm3": {"300 K": 1e+21, "600 K": 1e+21, "900 K": 1e+21}, "seebeck_coefficient_at_that_power_factor_microvolt_per_K": {"300 K": 81, "600 K": 166, "900 K": 219}, "with_a_coefficient_of_at_least_100_microvolt_per_K": {"highest_power_factor_over_relaxation_time_1e10_W_per_m_K2_s": {"300 K": 7.1}, "doping_at_that_power_factor_per_cm3": {"300 K": 2e+20}, "seebeck_coefficient_at_that_power_factor_microvolt_per_K": {"300 K": 163}}, "gap_of_these_bands_eV": 2.54}, "ground_state": {"method": "r²SCAN", "program": "dft", "energy_above_hull_meV_per_atom": 103, "magnetic_order": "none"}, "notes_on_the_results": {"notes": ["The bands have a gap of 2.54 eV, against a gap of 2.54 eV without spin–orbit coupling.", "Within 0.3 eV of their top, the valence bands have maxima at M (one valley), at A (one valley, 0.12 eV lower), at a point near k = (0, 0, 0.31) (2 valleys, 0.22 eV lower) and at Γ (one valley, 0.27 eV lower). Here k is in the reciprocal axes of the conventional cell. Valleys with a barrier of under 15 meV between them count as one. Where two bands cross, the interpolation can make the crossing look like a valley.", "The sums count the calculated bands' states within 1.2 eV of the band edges, with BoltzTraP2's limit on the Fermi function's argument (fd._FD_XMAX) set to 60. For the second set, our script finds the mean squared velocity at each energy in bins of 0.005 meV, on up to eight randomly shifted k-meshes.", "BoltzTraP2 interpolated the bands from 220 k-points that symmetry leaves distinct, and misses further points near the edges by about 1 meV. The crystal's lattice planes lie up to 8.4 Å apart, so each k-point near a band edge was put on a line of 12 across the zone, at right angles to those planes. As a check, the sums were repeated with lines of half as many, and with a Fourier series that is smoother from one line to the next, each time with other random shifts. That changes the given tables of Seebeck coefficients and conductivities by 5% or less, with a coefficient's size taken as at least 86 μV/K and at most 500. Any that it changes by over 5%, or doesn't give, is null, as is an axis's coefficient wherever its conductivity is. So is any mass or power factor that rests on one, or itself changes by over 10%, or whose best doping isn't settled.", "The values without an axis are for grains of all orientations side by side. It can conduct under 5% as well along c as it does at best, so the coefficient there is of little use.", "The highest power factor is sought among the dopings of 10¹⁷ to 10²¹ per cm³ that give the coefficient the carriers' own sign, and leave the Fermi level within 0.5 eV of the gap. At 300, 600 and 900 K it is still rising at one of those limits. At 300 K its coefficient is under 100 μV/K in size, so the carriers' own conduction of heat would leave a poor thermoelectric.", "The remaining notes are on the crystal's structure and ground state.", "Another structure of this formula, one built by analogy in space group Pbam, lies 52 meV per atom below the crystal."]}, "run_times": {"this_property": ["r²SCAN+SOC single point with band energies, 2 runs (9 atoms, 64 k-points): 16 s (bands at 55 k-points) and 20 s (bands at 32 k-points) on 16 vCPUs (Intel Xeon).", "r²SCAN+SOC single point with band energies (9 atoms, 64 k-points, bands at 16 k-points): 19 s on 4 vCPUs (Intel Xeon).", "r²SCAN+SOC single point with band energies (9 atoms, 64 k-points, bands at 147 k-points): 2.3 min on 4 vCPUs (Intel Xeon).", "BoltzTraP2, band interpolation and Boltzmann transport, 3 runs (9 atoms, 9 bands): from 20 s (220 irreducible k-points) to 22 s (147 irreducible k-points) on 4 vCPUs (AMD EPYC), summing to 63 s.", "BoltzTraP2, band interpolation and search for valleys (9 atoms, 9 bands, 79 irreducible k-points): 2 s on 4 vCPUs (Intel Xeon).", "Together these used 24 vCPU-minutes."]}}